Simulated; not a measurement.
{"formula": "Pd4S", "space_group": "P-42_1c", "property": "surface energy and work function", "of": {"face": "(0 0 1)", "termination": "half a plane of S, with 2 Pd at 0.89 Å beneath it as cut"}, "method": {"name": "r²SCAN on a slab", "program": "dft", "known_error": "In our r²SCAN tests, work functions were 0.2 eV too low on average and up to 0.7 (37 faces of 16 crystals), and five elements' mean surface energies within 21% of measurement; compounds' are untested."}, "notes": ["The surface stress is rough: in our test on one face of a metal, it went from 0.8 to 1.9 N/m with the mesh and the thickness.", "The cut leaves half of one plane on each side, and a face that ends in a whole plane can have very different values.", "The cut breaks 30.2 Pd–Pd (2.85 to 2.87 Å) and 15.1 Pd–S (2.34 to 2.49 Å) bonds per nm², for the two new faces together.", "The slab is bare and stoichiometric. A learned potential (PET-OMat) chose its cut and starting positions, from which r²SCAN relaxed it. A reconstruction may have been missed, and no other thickness was tried."], "structure": {"cell": {"a": 5.151, "c": 5.616}, "sites": [["Pd", "8e", 0.1485, 0.2678, 0.3422], ["S", "2a", 0, 0, 0]], "relaxed_in": "r²SCAN", "starting_structure": "a calculated one from the Materials Project", "slab": {"atoms": 60, "thickness_A": 16.8, "surface_cell": {"a": 7.28, "b": 7.28, "gamma": 90.0}}}, "values": {"surface_energy_J_per_m2": 1.27, "work_function_eV": 5.03, "tensile_surface_stress_averaged_over_directions_N_per_m": 1.3, "outer_atoms_move_out_from_slab_middle_A": {"S": -0.15}}, "ground_state": {"method": "r²SCAN", "program": "dft", "energy_above_hull_meV_per_atom": 0, "magnetic_order": "none"}, "notes_on_the_results": {"notes": ["Another cut of this face gives 1.28 J/m², as the mean of its two sides."]}, "run_times": {"this_property": ["The learned potential PET-OMat, first guess at the structure, which DFT may not use (10 atoms): 9 s on 4 vCPUs (AMD EPYC).", "The learned potential PET-OMat, screening and relaxations of candidate slabs, 3 runs (at most 112 atoms): from 45 s (1 face) to 5.8 min (12 faces) on 16 vCPUs (Intel Xeon), summing to 7.9 min.", "r²SCAN relaxation in a fixed cell, 7 runs (cell with vacuum): from 7.1 min (30 atoms, 35 k-points, 6 steps) to 36 min (60 atoms, 21 k-points, 17 steps) on 16 vCPUs, summing to 2.1 h.", "r²SCAN single point, 14 runs: from 14 s (10 atoms, 1,452 k-points) to 21 min (60 atoms, 48 k-points, cell with vacuum) on 16 vCPUs, summing to 58 min.", "Together these used 52 vCPU-hours.", "These runs were for 7 cuts of its faces together."]}}